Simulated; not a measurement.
{"formula": "FeSc2PuO8", "space_group": "Cmmm", "property": "altermagnetism and spin splitting", "method": {"name": "r²SCAN+U (U = 2.5 eV on Fe and 1 eV on Pu)", "program": "dft", "known_error": "Its classing of a given order agreed with a second analysis for all 137 antiferromagnets in our tests, so it is as sure as the calculated order and structure."}, "notes": ["These values belong to the calculated collinear order, which may well not be the real one, and another order would have others.", "The values leave out spin–orbit coupling.", "The remaining notes are on the crystal's structure and ground state.", "The moments on plutonium are the spins alone, without the orbital moment, which opposes the spin and is usually as large or larger. The real moments on plutonium, and their order, may be quite different, or they may vanish.", "In our tests on oxides, the gap in r²SCAN with a U missed measured ones by 0.5 eV on average, and was about as often too wide as too narrow.", "With spin–orbit coupling a gap in r²SCAN+U is usually too narrow, so it needn't be nearer the real one than the gap without.", "r²SCAN+U can choose the wrong magnetic order, or give one to a crystal that really has none."], "structure": {"cell": {"a": 6.587, "b": 6.871, "c": 6.424}, "sites": [["Fe", "2a", 0, 0, 0], ["Sc", "4l", 0, 0.5, 0.2327], ["Pu", "2d", 0, 0, 0.5], ["O", "4g", 0.2944, 0, 0], ["O", "4h", 0.2989, 0, 0.5], ["O", "8n", 0, 0.1888, 0.2587]], "relaxed_in": "r²SCAN+U (U = 2.5 eV on Fe and 1 eV on Pu)", "starting_structure": "a calculated one from the Alexandria database"}, "values": {"is_altermagnet": false, "largest_spin_moment_within_a_sphere_μB": 3.93}, "ground_state": {"method": "r²SCAN+U", "program": "dft", "energy_above_hull_meV_per_atom": 134, "magnetic_order": "antiferromagnetic"}, "notes_on_the_results": {"notes": ["In the calculated order, spins are parallel out to 3.21 Å, and opposed in half of the Fe–Fe pairs at 4.76 Å and in half of the Pu–Pu pairs at 4.76 Å. The real crystal's pattern can be another.", "It isn't an altermagnet, since a translation takes one spin's atoms to the other's, which makes the two spins' bands the same at every k-point. None of the orders that were searched is one."]}}